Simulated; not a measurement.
{"formula": "Pd8GeP2", "space_group": "C2/m", "property": "Bader charges", "method": {"name": "r²SCAN, with Bader's analysis of the density", "program": "our DFT code", "known_error": "In our tests on over 100 crystals, our DFT code's and VASP's mean charges of an element differed by 0.01 e in the median, and by about 0.3 e at most, in perchlorates, where our DFT code's match a calculation with all the electrons."}, "notes": ["Sites are numbered by element in the order of the structure's list, and are given only where an element's atoms differ by 0.05 e or more.", "A Bader charge is not an oxidation state: in a salt it's usually smaller, and in an alloy it also counts how the atoms share the space.", "Our own script averages the atoms' charges, and gives any maximum of the density on a bond between two like atoms of a non-metal or metalloid to those atoms.", "Electrons between the atoms, as in an electride, count as an atom's unless the density has a maximum there."], "structure": {"cell": {"a": 14.473, "b": 4.055, "c": 5.917, "beta": 111.95}, "sites": [["Pd", "4i", 0.0917, 0, 0.4699], ["Pd", "4i", 0.1795, 0, 0.9784], ["Pd", "4i", 0.3065, 0, 0.6802], ["Pd", "4i", 0.4644, 0, 0.2036], ["Ge", "2a", 0, 0, 0], ["P", "4i", 0.3267, 0, 0.3154]], "relaxed_in": "r²SCAN", "starting_structure": "a calculated one from the Alexandria database"}, "values": {"mean_charges_e": {"Pd": -0.08, "Ge": 0.47, "P": 0.08}, "charges_of_unlike_sites_e": {"Pd1": -0.1, "Pd2": -0.07, "Pd3": 0.01, "Pd4": -0.16}, "mean_basin_volumes_Å3": {"Pd": 15.4, "Ge": 13.2, "P": 12.4}}, "ground_state": {"method": "r²SCAN", "program": "our DFT code", "energy_above_hull_meV_per_atom": 41, "magnetic_order": "none"}, "run_times": {"this_property": ["Our DFT code, r²SCAN single point with Bader charges (11 atoms, 560 k-points): 19 s on 16 vCPUs (AMD EPYC)."]}}